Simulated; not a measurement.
{"formula": "Y2FeGa3", "space_group": "P6_3/mmc", "property": "orbital make-up of the electronic states", "method": {"name": "r²SCAN, with Löwdin's projections of the states", "program": "our DFT code", "known_error": "In our tests on 61 crystals, our DFT code and VASP agreed within 0.05 eV on a centre and 1 point on a share nine times in ten, but another choice of orbitals often changes a share by 10 to 60% of itself, and typically moves a centre by 0.1 eV, or by 0.3 for an early metal's d and 0.7 for a metal's p."}, "notes": ["Our DFT code projects the states on free atoms' orbitals, made orthogonal by Löwdin's method, and our own script averages over energy, so counts and shares are approximate.", "A shell's centre is the mean energy of the middle 80% of its filled states, over all its element's atoms, and its marks are the means around their 10% and 90% points. Its count includes its share of the bonds, so a formally empty shell has one too.", "Energies are from the Fermi level, and states are counted down to −12 eV, or −17 for Y 4d, Ga 4s and Ga 4p. A shell may have gaps between its marks, so its centre is a mean and needn't be a level. Weight in a distant band can pull a mark far out, and the centre too.", "Densities of states are of both spins, and are converged to about 5%, except beside narrow peaks and in dips. Those at the Fermi level are averaged over about 0.1 eV, so beside a steep edge they take in its tail.", "The rest of the states lies in shells that aren't named, such as most elements' outer s, or in no orbital, as between the atoms. Most metals' empty p shells aren't projected on, so their neighbours' counts and shares take in part of that weight.", "The d shell of Y is wide enough to take in part of the neighbours' states, so its weight in the filled states and at the Fermi level can be too high.", "The remaining notes are on the crystal's structure and ground state.", "r²SCAN puts the magnetic metals Cr, Fe and Co too low in energy beside many of their compounds, so one that has been made can seem unstable, most of all where that element is among its competing phases.", "r²SCAN can give a metal moments that are too large, or that the real one lacks, and can choose the wrong order."], "caution": "The crystal's structure or ground state is in some doubt; see the notes after the results.", "structure": {"cell": {"a": 5.516, "c": 8.534}, "sites": [["Y", "4f", "1/3", "2/3", 0.0582], ["Fe", "2a", 0, 0, 0], ["Ga", "6h", 0.835, 0.67, 0.25]], "relaxed_in": "r²SCAN", "starting_structure": "a calculated one from the Alexandria database"}, "values": {"filled_shells": {"Y 4d": {"electrons_per_atom": 2.2, "centre_eV": -2.2, "lower_mark_eV": -6.3, "upper_mark_eV": -0.4}, "Fe 3d": {"electrons_per_atom": 6.6, "centre_eV": -2.65, "lower_mark_eV": -3.9, "upper_mark_eV": -0.7}, "Ga 4s": {"electrons_per_atom": 1.1, "centre_eV": -6.71, "lower_mark_eV": -9.4, "upper_mark_eV": -2.7}, "Ga 4p": {"electrons_per_atom": 2.4, "centre_eV": -3.03, "lower_mark_eV": -7.4, "upper_mark_eV": -0.8}}, "states_at_the_fermi_level_per_eV_per_atom": 0.53, "mean_states_per_eV_per_atom_in_ranges_from_the_fermi_level": {"−1.5 to 0 eV": 0.65, "−0.3 to 0 eV": 0.48, "0 to 0.3 eV": 0.58, "0 to 1.5 eV": 0.71}, "shares_at_the_fermi_level_percent": {"Y 4d": 43, "Fe 3d": 28, "Ga 4p": 19, "Ga 4s": 4, "the rest": 7}, "states_at_the_fermi_level_per_eV_per_atom_of_its_element": {"Y 4d": 0.67, "Fe 3d": 0.89, "Ga 4s": 0.038, "Ga 4p": 0.2}}, "ground_state": {"method": "r²SCAN", "program": "our DFT code", "energy_above_hull_meV_per_atom": 134, "magnetic_order": "antiferromagnetic"}, "notes_on_the_results": {"notes": ["Within 1.5 eV of the Fermi level the density of states, per eV and atom and averaged over about 0.1 eV, is highest (1.00) at +1.25 eV. Within 1.5 eV of the Fermi level it is lowest (0.44) at −0.30 eV.", "The remaining notes are on the crystal's structure and ground state.", "A non-collinear magnetic order, of which none was calculated, is likely to be lower."]}, "run_times": {"this_property": ["Our DFT code, r²SCAN single point with density of states (24 atoms, 112 k-points, 672-point k-mesh for the density of states, spin-polarised): 9.5 min on 16 vCPUs (Intel Xeon)."]}}